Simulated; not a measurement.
{"formula": "YCoF6", "space_group": "C2", "property": "magnetic ordering temperature, exchange couplings and magnons", "method": {"name": "r²SCAN+U (U = 2.3 eV on Co) fit to collinear orders' energies, with a classical Monte Carlo", "program": "The DFT code and UppASD 6.0.2", "known_error": "On oxides and fluorides with a U it was mostly too low, and came within a quarter of the measured ordering temperature for 7 of 9 in our first test but only 1 of 11 in a second, where it gave 0.1 to 2 times the measured one, and it was far too high for a ferromagnetic iodide."}, "notes": ["The couplings are from the energies of collinear orders, with the relaxed crystal held. 14 runs were made, in cells of up to 32 atoms. The k-meshes have 24 to 50 points.", "The magnons are from linear spin-wave theory without anisotropy.", "The Curie–Weiss temperature is much rougher than an ordering temperature, and can have the wrong sign where couplings compete.", "A coupling's neighbours are the number of such pairs that an atom of its first site has, on average.", "With the same couplings, quantum spins S would have mean-field and Curie–Weiss temperatures (S + 1)/S times as large as these classical ones.", "With a U the couplings and magnons may still be too strong. Classical spins order too low, which can hide that in the temperature.", "The remaining notes are on the crystal's structure and ground state.", "In our tests on five chlorides and bromides, the gap in r²SCAN with a U was up to 1.5 eV too narrow. We have tested no fluoride, whose gap may be several eV too narrow.", "r²SCAN+U can choose the wrong magnetic order, or give one to a crystal that really has none.", "With a U, an order of the d orbitals can distort a crystal far more than it really does."], "caution": "The crystal's structure or ground state is in some doubt; see the notes after the results.", "structure": {"cell": {"a": 5.166, "b": 8.736, "c": 4.914, "beta": 90.02}, "sites": [["Y", "2a", 0, 0, 0], ["Co", "2b", 0, 0.3366, 0.5], ["F", "4c", 0.1414, 0.182, 0.7312], ["F", "4c", 0.1612, 0.4813, 0.7326], ["F", "4c", 0.199, 0.84, 0.7352]], "relaxed_in": "r²SCAN+U (U = 2.3 eV on Co)", "starting_structure": "a calculated one from the Alexandria database"}, "values": {"neel_temperature_K": 3.5, "mean_field_temperature_K": 4.8, "curie_weiss_temperature_K": -5.5, "model_keeps_the_order": true, "magnon_bandwidth_meV": 0.71, "fastest_magnon_speed_km_per_s": 0.58, "slowest_magnon_speed_km_per_s": 0.08, "mean_spins_with_what_they_induce_μB": {"Co": 4.0}, "chief_couplings": [{"pair": "Co–Co", "distance_Å": 4.91, "neighbours": 2, "spins": "opposed", "J_meV": -0.13}, {"pair": "Co–Co", "distance_Å": 5.06, "neighbours": 2, "spins": "parallel", "J_meV": 0.01}, {"pair": "Co–Co", "distance_Å": 5.09, "neighbours": 2, "spins": "parallel", "J_meV": 0.01}, {"pair": "Co–Co", "distance_Å": 5.17, "neighbours": 2, "spins": "parallel", "J_meV": -0.06}, {"pair": "Co–Co", "distance_Å": 7.05, "neighbours": 2, "spins": "opposed", "J_meV": -0.17}, {"pair": "Co–Co", "distance_Å": 7.08, "neighbours": 2, "spins": "opposed", "J_meV": -0.17}, {"pair": "Co–Co", "distance_Å": 7.13, "neighbours": 2, "spins": "opposed", "J_meV": -0.2}]}, "ground_state": {"method": "r²SCAN+U", "program": "dft", "energy_above_hull_meV_per_atom": 68, "magnetic_order": "antiferromagnetic"}, "notes_on_the_results": {"notes": ["They are fitted to E = −Σ J e·e over pairs of unit vectors, so a positive J favours parallel spins. There are 5 couplings, out to 7.1 Å, which take in those of longer bonds. The fit has no separate term for 2 bonds within that reach, the shortest at 7.06 Å, so their couplings are either missing or taken in by others. The fit misses the energies by 0.00 meV per spin, where those energies span 1.3 meV per spin.", "All of one atom's couplings add up to: Co +1.25 meV. In such a sum each counts as positive where it favours this order. In the model, parallel spins lie 1.3 meV per spin above this order, with the structure held.", "In the model this order is stable against every small turn, so no spiral, canting or other order lies lower.", "The remaining notes are on the crystal's structure and ground state.", "The crystal's relaxation began in space group P312 with 8 atoms in the primitive cell, and didn't keep that symmetry."]}, "run_times": {"this_property": ["r²SCAN+U single point, 14 runs (spin-polarised): from 11 s (16 atoms, 50 k-points) to 30 s (32 atoms, 30 k-points) on 16 vCPUs (AMD EPYC), summing to 5.4 min.", "UppASD, classical Heisenberg Monte Carlo temperature scan with the model's ground state and spin waves (2 spins and 14 couplings per cell, supercells of some thousands of spins): 24 s on 16 vCPUs (AMD EPYC).", "Together these used 93 vCPU-minutes."]}}